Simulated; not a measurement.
{"formula": "RbLi2OsCl8", "space_group": "P-1", "property": "magnetic ground state among collinear orders", "method": {"name": "r²SCAN+rVV10", "program": "dft", "known_error": "On insulators without a U in our tests, it told rightly whether a magnet has a net moment or is an antiferromagnet in 124 of 135, missed measured ordered moments by 0.4 μB on average, and gave an order to 9 of 22 that really have none. Its competing phases and elements may have used any of our builds. Put on one zero, their energies agreed within 0.13 meV per atom in nine of ten, but about one magnetic run in fifty ended in another state."}, "notes": ["The moments are spins alone, and a site's is that within a sphere whose radius is about 0.4 of its atom's shortest bond. That holds only a third to three quarters of a 4d or 5d ion's spin.", "A label such as Cl1 counts that element's sites, in the structure's order.", "The values with spin–orbit coupling rest on a further run, with no atom moved and the spins started along c. All the others leave it out.", "Without a U, the gap in r²SCAN+rVV10 of a compound with moments on an open d shell can be several times too narrow.", "With spin–orbit coupling a gap in r²SCAN+rVV10 is usually too narrow, so it needn't be nearer the real one than the gap without.", "The magnetic orders were compared without spin–orbit coupling, which is strong on Os, and can change which is lowest."], "caution": "Some of these results are doubtful; see the notes after them.", "values": {"magnetic_order": "antiferromagnetic", "kind_of_order_is_decided_in_this_method": true, "net_moment_μB_per_formula_unit": 0.0, "site_moments_μB": {"Os": [1.56, -1.56], "Cl1": [0.06, -0.06], "Cl2": [0.15, -0.15], "Cl3": [0.07, -0.07]}, "with_spin_orbit": {"sizes_of_spin_moments_μB": {"Os": 1.5}}, "without_it_on_the_same_k_points": {"sizes_of_spin_moments_μB": {"Os": 1.56}}, "list_of_orders": [{"order": "the ground state's order (spins opposed in all of the Os–Os pairs at 6.10 Å, all at 6.39 Å and none at 7.92 Å)", "energy_meV_per_magnetic_atom": -18.1}, {"order": "spins opposed in all of the Os–Os pairs at 6.10 Å, all at 6.39 Å and all at 7.92 Å", "energy_meV_per_magnetic_atom": -17.2}, {"order": "spins opposed in all of the Os–Os pairs at 6.10 Å, none at 6.39 Å and none at 7.92 Å", "energy_meV_per_magnetic_atom": -12.1}, {"order": "spins opposed in all of the Os–Os pairs at 6.10 Å, none at 6.39 Å and all at 7.92 Å", "energy_meV_per_magnetic_atom": -10.8}, {"order": "parallel spins", "energy_meV_per_magnetic_atom": 0}]}, "structure": {"cell": {"a": 6.096, "b": 6.386, "c": 7.924, "alpha": 73.44, "beta": 84.17, "gamma": 83.48}, "sites": [["Rb", "1a", 0, 0, 0], ["Li", "2i", 0.467, 0.4775, 0.8327], ["Os", "1g", 0, 0.5, 0.5], ["Cl", "2i", 0.0724, 0.5356, 0.7734], ["Cl", "2i", 0.2123, 0.1732, 0.5507], ["Cl", "2i", 0.302, 0.6915, 0.3688], ["Cl", "2i", 0.4781, 0.2145, 0.0982]], "relaxed_in": "r²SCAN+rVV10", "starting_structure": "a calculated one from the Alexandria database"}, "ground_state": {"method": "r²SCAN+rVV10", "program": "dft", "energy_above_hull_meV_per_atom": 82}, "notes_on_the_results": {"notes": ["By their coarse meshes of k-points, the list's energies can be several meV off.", "Spins are opposed in all of the Os–Os pairs at 6.10 Å and in all at 6.39 Å. The spins form alternating (110) layers, 4.5 Å apart. With its spins parallel, the net moment is 3.00 μB per formula unit, which counts the spin outside the spheres too.", "This is the lowest state found from 13 collinear starts. The list's distances and energies, per Os, are from rougher runs with fewer k-points, on the structure relaxed from parallel spins. With the full k-points, and relaxed only where that promised a gain, this state lies 17.7 meV per Os below parallel spins. Relaxing this order promised next to no gain, so its structure is the one to which the parallel start relaxed. The list leaves out further states, from −7.1 up."]}}